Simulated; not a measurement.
{"formula": "Rb2Zn3PtF12", "space_group": "R-3m", "property": "refractive index and optical absorption", "method": {"name": "r²SCAN by independent particles, moved to HSE06's gap, without excitons, local fields, phonons or spin–orbit coupling", "program": "dft", "known_error": "In our tests on 54 crystals with direct gaps over 1.2 eV, it missed the refractive index measured below the gap by 3% on average, while Abbe numbers were about a quarter too high, and absorption near the edge was often only half the measured."}, "notes": ["If p, d or f levels of Pt form a band edge, spin–orbit coupling mixes them, which can brighten a weak or forbidden transition, though not one that parity forbids, and can shrink the spread between polarisations.", "If this gap lies between the filled and the empty d levels of Pt, excitations within that shell can absorb light far below it.", "The onsets share the error of HSE06's gap. We have no test on such crystals, and in our tests on nine compounds of Pd, Pt or Ir without moments, none an oxide, fluoride or chloride, HSE06 missed the measured gap by 0.3 eV on average, either way.", "Coordinates of k are in the reciprocal axes of the conventional cell.", "The remaining notes are on the crystal's structure and ground state.", "In our tests on compounds of Rh, Ir, Pd, Pt or Au with oxygen or a halogen, the gap in r²SCAN was typically 30 to 50% narrower than HSE06's, which may itself be too wide."], "values": {"refractive_index_at_long_wavelengths": 1.52, "electronic_permittivity": 2.3, "refractive_index_at_589_nm": 1.53, "birefringence_at_long_wavelengths": 0.002, "birefringence_at_589_nm": 0.001, "abbe_number": 44, "onset_of_direct_absorption_at_1_per_μm_eV": 4.34, "onset_above_band_gap_eV": 0.31, "onset_of_direct_absorption_at_10_per_μm_eV": 5.16, "direct_absorption_at_589_nm_per_μm": 0, "efficiency_of_an_ideal_solar_cell_0.5_μm_thick_by_direct_absorption_percent": 0.0}, "structure": {"cell": {"a": 7.254, "c": 18.801}, "sites": [["Rb", "6c", 0, 0, 0.3988], ["Zn", "9d", 0.5, 0, 0.5], ["Pt", "3a", 0, 0, 0], ["F", "18h", 0.1311, 0.8689, 0.945], ["F", "18h", 0.1329, 0.8671, 0.1889]], "relaxed_in": "r²SCAN", "starting_structure": "a calculated one from the Alexandria database"}, "ground_state": {"method": "r²SCAN", "program": "dft", "energy_above_hull_meV_per_atom": 55, "magnetic_order": "none"}, "notes_on_the_results": {"notes": ["Every transition is moved up by 1.76 eV, which makes the least direct gap 4.09 eV, as in HSE06. The band gap in HSE06 is 4.03 eV, and without phonons nothing is absorbed between the two.", "The transition across r²SCAN's least direct gap, at the zone-boundary point k = (0, 0, 1.5), is weak: its Kane energy 2|p|²/m is 0.02 eV, as a mean over polarisations (0.04 across c and 0.00 along c). That is summed over the 2 transitions within about 0.03 eV of the lowest. The first transition at that point whose mean Kane energy is 1 eV or more lies 1.91 eV higher.", "Some polarisation reaches 1 per μm at 4.25 eV, and at 4.46 eV all of them do, a spread of 0.21 eV. By axis, it is first reached at 4.25 eV across c and 4.46 eV along c.", "Up to 11 eV, the mean ε₂, smoothed by 0.1 eV, has 6 peaks, of which the lowest in energy and the most prominent are 0.51 at 5.2 eV, 2.0 at 6.1 eV, 1.8 at 7.7 eV and 2.8 at 9.8 eV.", "Spin–orbit coupling, which is left out, widens the band gap by 0.07 eV, but hardly changes the least direct one."]}, "run_times": {"this_property": ["HSE06 single point with band energies (18 atoms, 50 k-points, bands at 2 k-points): 28 s on 16 vCPUs (Intel Xeon).", "r²SCAN single point with independent-particle optics (18 atoms, 4×4×4 k-mesh, 142 bands, k·p interpolation between the k-points): 44 s on 4 vCPUs (Intel Xeon).", "r²SCAN single point with independent-particle optics (18 atoms, 4×4×4 k-mesh, 1 k-point for the optics, 32 empty bands): 16 s on 4 vCPUs (Intel Xeon).", "Together these used 11 vCPU-minutes."]}}